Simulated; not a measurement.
{"formula": "K3SmGa3B12S12I", "space_group": "P6_322", "property": "the gap in a hybrid made for molecules, with unscreened exchange at long range", "method": {"name": "a long-range corrected hybrid, starting from the crystal as relaxed in r²SCAN", "program": "dft", "settings": {"hybrid": "LC-wPBE"}, "run_in": "LC-ωPBE", "as_run": ["The DFT code calculated the crystal as relaxed in r²SCAN, with no atom moved, in LC-ωPBE, which has no exact exchange at short range and 100% at long range, on PBE."], "in_general": "CAM-B3LYP (Yanai et al., 2004) and LC-ωPBE (Vydrov and Scuseria, 2006) lack a crystal's screening. Spin–orbit coupling and zero-point motion are left out. Allowing for those, in our tests CAM-B3LYP's gaps were 1 to 3 eV too wide in semiconductors and main-group oxides, and LC-ωPBE's 4 to 5, reaching 5 and 7 with partly filled d shells. CAM-B3LYP was within about 1 eV in alkali halides and alkaline-earth fluorides. The DFT code gives the levels and the moments. Our own scripts find the band edges, taking levels between the k-mesh's points from a like hybrid of shorter range.", "caveats": ["The 4f electrons of Sm are held in the core, so these bands lack their levels, some of which may really lie inside a gap.", "Spin–orbit coupling, which is left out, may narrow this gap. In our tests on 207 iodides, pooled over methods from PBE and r²SCAN to hybrids and G₀W₀, it took 0.2 eV off the gap in the median, and up to 0.5.", "Our PAW files hold the 4f electrons of Sm in the core, as those of a trivalent ion, so its 4f moments and levels are left out unless a method treats that shell by name."]}, "notes": ["The DFT code calculated the crystal as relaxed in r²SCAN, with no atom moved, in LC-ωPBE, which has no exact exchange at short range and 100% at long range, on PBE.", "The 4f electrons of Sm are held in the core, so these bands lack their levels, some of which may really lie inside a gap."], "values": {"band_gap_by_LC-ωPBE_in_eV": 8.53}, "structure": {"cell": {"a": 12.94, "c": 9.311}, "sites": [["K", "6g", 0.782, 0, 0], ["Sm", "2c", "1/3", "2/3", 0.25], ["Ga", "6g", 0.4601, 0, 0], ["B", "12i", 0.2047, 0.5365, 0.7842], ["B", "12i", 0.2527, 0.5889, 0.6064], ["S", "12i", 0.0671, 0.3936, 0.8212], ["S", "12i", 0.1589, 0.5072, 0.447], ["I", "2b", 0, 0, 0.25]], "relaxed_in": "r²SCAN", "starting_structure": "a measured one from the Crystallography Open Database"}, "notes_on_the_results": {"notes": ["Band gap (LC-ωPBE): 8.53 eV, direct, at Γ. Spin–orbit coupling, which is left out, may narrow this gap. In our tests on 207 iodides, pooled over methods from PBE and r²SCAN to hybrids and G₀W₀, it took 0.2 eV off the gap in the median, and up to 0.5. r²SCAN's own gap is 2.78 eV, and direct."]}, "run_times": {"this_calculation": ["LC-ωPBE single point (64 atoms, 2×2×2 k-mesh): 6.1 min on 32 vCPUs (AMD EPYC).", "The DFT code, double-range-separated hybrid single point with band energies (64 atoms, 2×2×2 k-mesh, bands at 3 k-points): 19 min on 32 vCPUs (AMD EPYC).", "Together these used 14 vCPU-hours."]}}